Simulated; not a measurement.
{"formula": "CdSeO3", "space_group": "Pnma", "property": "Bader charges", "method": {"name": "r²SCAN, with Bader's analysis of the density", "program": "our DFT code", "known_error": "In our tests on over 100 crystals, our DFT code's and VASP's mean charges of an element differed by 0.01 e in the median, and by about 0.3 e at most, in perchlorates, where our DFT code's match a calculation with all the electrons."}, "notes": ["A Bader charge is not an oxidation state: in a salt it's usually smaller, and in an alloy it also counts how the atoms share the space.", "Our own script averages the atoms' charges, and gives any maximum of the density on a bond between two like atoms of a non-metal or metalloid to those atoms.", "The remaining notes are on the crystal's structure and ground state.", "The gap in r²SCAN is typically 20 to 30% too narrow, by our tests."], "structure": {"cell": {"a": 6.325, "b": 8.119, "c": 5.306}, "sites": [["Cd", "4a", 0, 0, 0], ["Se", "4c", 0.0293, 0.25, 0.4831], ["O", "4c", 0.0893, 0.25, 0.7971], ["O", "8d", 0.175, 0.0872, 0.3693]], "relaxed_in": "r²SCAN", "starting_structure": "a measured one from the Crystallography Open Database"}, "values": {"mean_charges_e": {"Cd": 1.39, "Se": 2.06, "O": -1.15}, "mean_basin_volumes_Å3": {"Cd": 14.5, "Se": 13.3, "O": 13.4}}, "ground_state": {"method": "r²SCAN", "program": "our DFT code", "energy_above_hull_meV_per_atom": 0, "magnetic_order": "none"}, "run_times": {"this_property": ["Our DFT code, r²SCAN single point with Bader charges (20 atoms, 144 k-points): 33 s on 4 vCPUs (AMD EPYC)."]}}